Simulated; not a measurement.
{"formula": "SnS", "space_group": "R3m", "property": "band gap", "method": {"name": "HSE06, without phonons or spin–orbit coupling, but for the values that name the coupling", "program": "dft", "known_error": "In our tests on 27 semiconductors to which it gave under 1 eV, HSE06 missed the measured gap by 0.2 eV on average."}, "notes": ["HSE06's band edges were sought on its k-mesh, at points where the ground state's bands lie at or near their edges, and where its own levels pointed to a narrower gap. So a place that symmetry doesn't fix is usually taken from those bands, and is only rough.", "The change that spin–orbit coupling makes to the gap is from HSE06 made self-consistent with it.", "The gap with the coupling is the one to compare with measurement.", "In our tests on 16 gaps under 4 eV, HSE06 with the coupling was 0.2 eV narrower than measured on average, and it can be 1 eV narrower in an ionic crystal.", "Coordinates of k are in the reciprocal axes of the conventional cell.", "The remaining notes are on the crystal's structure and ground state.", "The ground state's two gaps alone don't show whether spin–orbit coupling has inverted the bands."], "caution": "Some of these results are doubtful; see the notes after them.", "values": {"band_gap_eV": 0.27, "gap_type": "indirect, but nearly direct", "valence_top_at": "near k = (0.47, 0.04, 0.51)", "conduction_bottom_at": "near k = (0.48, 0.04, 0.44)", "least_direct_gap_eV": 0.28, "least_direct_gap_at": "near k = (0.49, 0.04, 0.45)", "band_gap_with_spin_orbit_eV": 0.16, "gap_type_with_spin_orbit": "direct, or nearly so", "least_direct_gap_with_spin_orbit_eV": 0.16}, "measured": ["Measured on SnS (alpha-SnS, orthorhombic Pnma): band gap 1.05 eV.", "Measured on SnS (orthorhombic (GeS-type, Pnma)): band gap 1.09 eV (single crystal, 300 K, optical absorption).", "Measured on SnS (Pnma): band gap 1.09 eV (300 K, indirect).", "Measured on SnS (α, orthorhombic): smallest direct gap 1.3 eV.", "Measured on SnS (alpha-SnS, orthorhombic Pnma): smallest direct gap 1.3 eV (single crystal, 300 K, spectroscopic ellipsometry)."], "structure": {"cell": {"a": 4.07, "c": 10.263}, "sites": [["Sn", "3a", 0, 0, 0], ["S", "3a", 0, 0, 0.4768]], "relaxed_in": "r²SCAN+rVV10", "starting_structure": "a calculated one from the Open Quantum Materials Database"}, "ground_state": {"method": "r²SCAN+rVV10", "program": "dft", "energy_above_hull_meV_per_atom": 88, "band_gap_eV": 0.23, "band_gap_with_spin_orbit_eV": 0.11, "magnetic_order": "none"}, "notes_on_the_results": {"notes": ["At their nearest, the two edges' k-points lie 0.03 Å⁻¹ apart.", "In so narrow a gap the coupling may have inverted the bands, which this calculation doesn't check.", "The remaining notes are on the crystal's structure and ground state.", "The crystal lies 88 meV per atom above another structure of this formula, a measured one (COD 8104281) in space group Pnma."]}, "run_times": {"this_property": ["HSE06 single point with band energies, 4 runs (2 atoms, 7×7×7 k-mesh): from 7 s (bands at 15 k-points) to 15 s (bands at 14 k-points) on 16 vCPUs, summing to 43 s.", "HSE06+SOC single point with band energies, 5 runs (2 atoms, 7×7×7 k-mesh): from 32 s (bands at 3 k-points) to 50 s (bands at 14 k-points) on 16 vCPUs, summing to 3.3 min.", "Together these used 65 vCPU-minutes."]}}